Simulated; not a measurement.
{"what": "Modifying a surface, as before an etch: H replaced by I, on diamond(100)-(2×1), with one H on each dimer atom", "coverage": "4 exchanges in the cell, which is 4.0 per nm², or 1/4 for each (1×1) cell of the unreconstructed face", "series": "The coverage changes, through 1, 4, 8 and 12 in the cell.", "method": "Plane-wave PAW DFT in our DFT code, with a smooth cutoff centred on 570 eV, a Γ-centred 3×3 mesh, a dipole correction, and Gaussian smearing of 0.02 eV, extrapolated to zero. Slabs and gases were relaxed in r²SCAN+rVV10. RPBE, rev-vdW-DF2 and HSE06 are single points on the r²SCAN+rVV10 structures and lattice, and of those only rev-vdW-DF2 has dispersion. The cell keeps the untreated lattice, so a modified layer can be strained. Energies have no zero-point, thermal or spin–orbit terms, and none is a barrier. Each slab's energy had a search for lower electronic states, spin-polarised ones included (a lighter one in HSE06). Each gas is the lowest of a few shapes, in each functional's own lowest spin, which needn't be the measured ground state.", "starting_surface": "C₁₂₈H₃₂, over 101.2 Å². The slab was cut from the bulk crystal, with 8 atomic layers and a back of H-ended dimers. The lowest 3 layers and their H are held.", "search": "Basin hopping with short anneals, on the learned potentials PET-MAD-XS and PET-MAD-S (1.6), which have no spin, tried 7,503 structures, with the added atoms on the surface, in its bonds and beneath it. The lowest structures with other added elements were also tried here, first on a learned potential. The surface's own atoms could move, but none was added or lost beyond the exchange, which fixes only the net composition. A structure didn't count if a molecule had come off (but for a hydride that hydrogen bonds hold), if two like added atoms had bonded, if one lay among the held atoms, or if it stood over 6 Å above the starting top. DFT calculated 16 of them and relaxed 6, with PET-MAD-S choosing the optimiser's steps. The lowest in this cell needn't be the real surface's form, nor one that it can reach.", "known_errors": "This kind's check against measurements passed for structures, and missed for energies and levels. In r²SCAN+rVV10, 25 bond lengths of adatoms on metals, Si and Ge were off by a mean 1.3% (0.03 Å), and the commonest site was right in all 30 layers, though for I on Ni(100) the lowest structure was a rebuilt one, and not the measured overlayer. It overbound H, O, Cl and I on metals by a mean 12% of the bond to the free atom (0.41 eV in 14 cases, against a mark of 8%), and by 28% in the four with a halogen. On those 14, rev-vdW-DF2 erred by 12% and RPBE by 5%. They take the lowest calculated coverage, which can be below the measured one. In r²SCAN+rVV10, eight changes of a work function, ionisation energy or electron affinity were off by a mean 38% (0.51 eV, against a mark of 25%), and 11 of 12 measured signs were right. The largest error was 87% (2.6 eV), for O on diamond, where the search found a rebuilt layer that the real surface needn't have. No binding energy was checked on a semiconductor. Against nine measured enthalpies of reactions among main-group gases, the bare electronic energies were off by a mean 2% (0.16 eV) in r²SCAN+rVV10, 8% in RPBE, 5% in rev-vdW-DF2 and 2% in HSE06. Against four of tungsten's fluorides, which also lack spin–orbit coupling, r²SCAN+rVV10 overbound by a mean 7% (0.9 eV). Removal energies haven't been checked against measurements, and aren't etch rates. They can jump by several eV between coverages, with how well the hole heals. Of about 1,600 whose remaining atoms another calculation also reached, a fifth were over 10% lower with the rest in its lowest known form. RPBE's removal energies can be far below the others'. In one test each on Si, TiN and HfO₂, relaxing the slabs in RPBE at its own volume raised them by 1, 5 and 19% (up to 0.65 eV), which closed under a fifth of that difference. A second search, twice as hard and from another seed, ended over 0.05 eV a cell above or below the first in 3 of 78 plain overlayers, and in 33 of 76 rebuilt layers. Those 33 differed by a median 3% of the mean reaction energy (0.04 eV), and four by over 10%. On the same structures and one k-point, VASP differed from our DFT code by a mean 0.7% in both 173 reaction energies (0.01 eV) and 100 removal energies (0.03 eV).", "lowest_structure_in_r²SCAN+rVV10": "The added atoms lie on the surface, and break none of its back bonds.", "reaction_energies_eV (negative is downhill)": [{"reaction": "H(surface) + HI(g) → I(surface) + H₂(g)", "mean_from_the_starting_surface": {"r²SCAN+rVV10": 0.53, "RPBE": 1.04, "rev-vdW-DF2": 0.48, "HSE06": 0.94}, "methods_on_its_sign": "they agree", "mean_from_1_to_4_in_the_cell": {"r²SCAN+rVV10": 0.54, "RPBE": 1.06, "rev-vdW-DF2": 0.49, "HSE06": 0.96}}, {"reaction": "H(surface) + 1/2 I₂(g) → I(surface) + 1/2 H₂(g)", "mean_from_the_starting_surface": {"r²SCAN+rVV10": 0.48, "RPBE": 1.0, "rev-vdW-DF2": 0.47, "HSE06": 0.86}, "methods_on_its_sign": "they agree"}], "taking_off_an_atom": {"about": "The energy to take one atom of the surface into the gas, alone or with ligands from within 5 Å. PET-MAD-S ranked up to 12 unlike atoms that have enough within that reach, mostly with only their own and the nearest others, and DFT relaxed what the easiest of those left behind. That had no further search, so each value is an upper bound on its reaction's energy in this cell. A lone atom was taken from a modified site. Bonds and moves are net changes, since a like atom can drop into the hole. Only these products were tried.", "from_this_surface": [{"leaves_as": "CI(g)", "its_unpaired_electrons_in_r²SCAN+rVV10": 1, "energy_eV": {"r²SCAN+rVV10": 9.4, "RPBE": 8.0, "rev-vdW-DF2": 9.33, "HSE06": 9.48}, "methods_on_the_sign": "they agree", "bonds_cut": {"C–C": 3}, "its_ligands": "It had 1 of its 1 ligand already.", "atoms_tried": 6, "largest_move_of_the_rest_Å": 0.35}, {"leaves_as": "CI₂(g)", "its_unpaired_electrons_in_r²SCAN+rVV10": 0, "energy_eV": {"r²SCAN+rVV10": 9.8, "RPBE": 7.99, "rev-vdW-DF2": 9.75, "HSE06": 9.51}, "methods_on_the_sign": "they agree", "bonds_cut": {"C–C": 3, "C–H": 1, "C–I": 2}, "net_bonds_gained_by_the_rest": {"C–H": 1}, "its_ligands": "It had none of its 2 ligands, and took 2 from other atoms.", "atoms_tried": 4, "largest_move_of_the_rest_Å": 1.21}], "from_the_starting_surface": [{"leaves_as": "CH(g)", "its_unpaired_electrons_in_r²SCAN+rVV10": 1, "energy_eV": {"r²SCAN+rVV10": 10.74, "RPBE": 10.02, "rev-vdW-DF2": 10.79, "HSE06": 11.13}, "methods_on_the_sign": "they agree", "bonds_cut": {"C–C": 3}, "its_ligands": "It had 1 of its 1 ligand already.", "atoms_tried": 3, "largest_move_of_the_rest_Å": 0.38}]}, "the_modified_layer": {"about": "All in r²SCAN+rVV10, as means over each group. For the surface's own atoms, two numbers are the values before and after the modification. Bonds are judged by distance. A back bond joins two of the starting surface's atoms, other than H and terminal groups, and counts as broken once it's 25% longer or another atom has gone into it. ICOHP (more negative for a stronger covalent bond, and not a bond energy) and the bond order ICOBI come from our DFT code's own, still provisional projection, and compare only between bonds of the same elements. Bader's charges are left out where their basins are in doubt. Löwdin's depend on the projection, and show only trends.", "added_atoms": [{"atoms": "4 I, bonded to 1 C", "height_over_those_Å": 2.13, "Bader_charge_e": -0.02, "Löwdin_charge_e": 0.02, "I–C": {"length_Å": 2.211, "ICOHP_eV": -4.97, "ICOBI": 0.9}}], "lowest_and_highest_added_atom_over_the_starting_top_Å": [1.12, 1.12], "mean_distance_to_the_nearest_like_added_atom_Å": {"I": 5.03}, "the_surface's_atoms": [{"atoms": "4 C, bonded to 1 I of the added atoms", "rise_Å": 0.0, "Bader_charge_e": [0.01, -0.15], "change_of_Löwdin_charge_e": 0.08, "back_bonds_an_atom": {"before": 3.0, "kept": 3.0}, "kept_back_bonds": {"to": "C", "length_Å": [1.566, 1.569], "ICOHP_eV": [-10.07, -10.18], "ICOBI": [0.961, 0.962]}}], "broken_back_bonds_in_the_cell": 0}, "levels_eV": {"about": "The edges are the highest filled and lowest empty levels on the mesh, from the vacuum over the top face. The whole slab's are often states of its untreated back, so the upper half's take only levels with a third or more of their weight above about the starting slab's middle, and can jump by 1 eV or more as a level crosses that share. They are a thin slab's, which may be surface states, and aren't the bulk's ionisation energy or electron affinity.", "edges": {"r²SCAN+rVV10": {"before": {"whole_slab": [-4.39, -0.44], "upper_half": [-4.39, -0.44]}, "after": {"whole_slab": [-5.89, -2.28], "upper_half": [-5.89, -2.28]}}, "HSE06": {"before": {"whole_slab": [-4.87, -0.55], "upper_half": [-4.87, -0.55]}, "after": {"whole_slab": [-6.34, -2.04], "upper_half": [-6.34, -1.85]}}}, "rise_of_the_vacuum_level_over_the_held_atoms'_potential": {"r²SCAN+rVV10": 1.5, "RPBE": 1.44, "rev-vdW-DF2": 1.36, "HSE06": 1.49}}, "other_structures": {"others_that_r²SCAN+rVV10_relaxed_to_within_0.01_to_0.2_eV_a_cell": 1}, "structure": {"about": "Relaxed in r²SCAN+rVV10, in Cartesian Å, and without its 80 deepest atoms.", "cell": [[10.062, 0.0, 0.0], [0.0, 10.062, 0.0], [0.0, 0.0, 28.0]], "added": ["I 5.03 3.91 11.25", "I 7.55 8.94 11.25", "I 0.00 3.91 11.25", "I 2.52 8.94 11.25"], "others": ["H 2.52 3.76 10.11", "H 7.55 3.76 10.11", "H 5.03 8.79 10.11", "H 0.00 8.79 10.11", "H 5.03 6.35 10.10", "H 0.00 6.35 10.10", "H 7.55 1.32 10.10", "H 2.52 1.32 10.10", "H 2.52 6.28 10.09", "H 7.55 6.28 10.09", "H 0.00 1.25 10.09", "H 5.03 1.25 10.09", "C 5.03 3.31 9.12", "C 7.55 8.34 9.12", "C 0.00 3.31 9.12", "C 2.52 8.34 9.12", "C 7.55 3.34 9.10", "C 2.52 3.34 9.10", "C 5.03 8.37 9.10", "C 0.00 8.37 9.10", "C 5.03 6.77 9.10", "C 7.55 1.73 9.10", "C 0.00 6.77 9.10", "C 2.52 1.73 9.10", "C 7.55 6.72 9.09", "C 2.52 6.72 9.09", "C 5.03 1.69 9.09", "C 0.00 1.69 9.09", "C 3.77 3.71 8.32", "C 6.29 3.71 8.32", "C 8.80 3.71 8.32", "C 6.29 8.74 8.32", "C 1.26 8.74 8.32", "C 1.26 3.71 8.32", "C 3.77 8.74 8.32", "C 8.80 8.74 8.32", "C 6.29 6.40 8.28", "C 3.78 6.40 8.28", "C 6.29 1.37 8.28", "C 8.81 6.40 8.28", "C 1.26 6.40 8.28", "C 3.77 1.37 8.28", "C 8.80 1.37 8.28", "C 1.26 1.37 8.28", "C 6.28 5.04 7.49", "C 3.78 5.04 7.49", "C 8.81 5.04 7.49", "C 6.29 0.01 7.49", "C 1.25 5.04 7.49", "C 8.80 0.01 7.49", "C 1.26 0.01 7.49", "C 3.77 0.01 7.49", "C 6.30 7.59 7.31", "C 6.28 2.56 7.31", "C 3.77 7.59 7.31", "C 3.78 2.56 7.31", "C 8.80 7.59 7.31", "C 8.81 2.56 7.31", "C 1.26 7.59 7.31", "C 1.25 2.56 7.31", "C 7.55 5.04 6.57", "C 2.52 5.04 6.57", "C 5.03 0.01 6.57", "C 0.00 0.01 6.57", "C 5.03 5.04 6.57", "C 0.00 5.04 6.57", "C 7.55 0.01 6.57", "C 2.52 0.01 6.57", "C 5.03 7.59 6.46", "C 7.55 2.56 6.46", "C 0.00 7.59 6.46", "C 2.52 2.56 6.46", "C 5.03 2.56 6.45", "C 7.55 7.59 6.45", "C 0.00 2.56 6.45", "C 2.52 7.59 6.45"]}, "run_times": ["r²SCAN+rVV10 relaxation of the starting surface in our DFT code, with other functionals' single points (160 atoms): 915 s on 16 vCPUs (Intel Xeon).", "r²SCAN+rVV10 relaxations of a gas in our DFT code, with other functionals' single points, 6 runs (2 to 3 atoms): 29 to 1,543 s each on 8 vCPUs (AMD EPYC, Intel Xeon).", "relaxations with the treatment undone, on the learned potential PET-MAD-S (1.6): 269 s on 16 vCPUs (AMD EPYC 9755).", "r²SCAN+rVV10 relaxations of the surfaces that products leave behind, in our DFT code, with other functionals' single points, 3 runs (158 atoms): 2,852 to 8,654 s each on 16 vCPUs (AMD EPYC 9755, Intel Xeon).", "HSE06 single points in our DFT code, from r²SCAN+rVV10's states, 2 runs (158 atoms): 101 to 168 s each on one H100.", "a look for atoms to remove, on the learned potential PET-MAD-S (1.6): 74 s on 16 vCPUs (Intel Xeon).", "basin hopping on the learned potentials PET-MAD-XS and PET-MAD-S (1.6), 2 runs (160 atoms): 2,981 to 3,236 s each on 16 vCPUs (AMD EPYC).", "r²SCAN+rVV10 relaxations of a coverage's candidates in our DFT code, with other functionals' single points (160 atoms): 2,824 s on 16 vCPUs (Intel Xeon).", "relaxations with a learned potential, and not DFT (160 atoms): 1 s on one shared H100."]}